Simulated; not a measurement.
{"formula": "Li4FeCrO6", "space_group": "P1", "property": "relaxed structure and formation energy", "method": {"name": "r²SCAN+U (U = 2.5 eV on Fe and 1 eV on Cr)", "program": "dft", "known_error": "On oxides and halides with a U in our tests, it missed measured formation enthalpies by 0.03 eV per atom and volumes by 1% on average. Its competing phases and elements may have used any of our builds. Put on one zero, their energies agreed within 0.13 meV per atom in nine of ten, but about one magnetic run in fifty ended in another state."}, "notes": ["A learned potential took the relaxation's first steps, and DFT finished it. No distortion of lower symmetry was looked for, except any that an order of spins or orbitals brings, so the crystal may be unstable against one.", "The hull is built from a list of measured and predicted phases of these elements, in the same method. Most of those were relaxed by a learned potential and then loosely by DFT, which in a few left the potential's cell as it was.", "The energies of the metals with a U, and of O₂, F₂ and Cl₂, each have a shift that is fitted to measured formation enthalpies.", "A label such as Li1 counts that element's sites, in the structure's order.", "The formation energy is relative to bcc Li, Fe's fitted energy, Cr's fitted energy and O₂'s fitted energy.", "Our list of phases has no other structure of this formula, so none was compared.", "Its gap is called direct or indirect in the zone of the magnetic cell, which is twice as large as the crystal's primitive cell and folds its bands.", "In our tests on oxides, the gap in r²SCAN with a U missed measured ones by 0.5 eV on average, and was about as often too wide as too narrow.", "r²SCAN+U can choose the wrong magnetic order, or give one to a crystal that really has none.", "With a U, an order of the d orbitals can distort a crystal far more than it really does."], "caution": "Some of these results are doubtful; see the notes after them.", "values": {"formation_energy_eV_per_atom": -2.049, "energy_above_hull_meV_per_atom": 50, "band_gap_eV": 0.99, "gap_is_direct": false, "least_direct_gap_eV": 1.08, "density_g_per_cm3": 3.78, "volume_Å3_per_atom": 8.48, "magnetic_order": "antiferromagnetic", "kind_of_order_is_decided_in_this_method": true, "net_moment_μB_per_formula_unit": 0.0, "dimensions_of_bonding": 3, "is_polar": true, "nearest_neighbours_Å": {"Cr–O": 1.8, "Fe–O": 1.84, "Li–O": 1.99}, "neighbours": {"Li1, Li2 and Li4": "6 O at 1.99 to 2.25 Å [LiO₆ octahedron, uneven bonds, angles 80 to 98°]", "Li3": "6 O at 2.01 to 2.20 Å [LiO₆ octahedron, angles 80 to 96°]", "Fe": "6 O at 1.84 to 2.11 Å [FeO₆ octahedron, uneven bonds, angles 81 to 94°]", "Cr": "6 O at 1.80 to 2.02 Å [CrO₆ octahedron, uneven bonds, angles 79 to 99°]", "O1, O2, O3 and O4": "1 Fe at 1.84 to 1.90 Å, 4 Li at 1.99 to 2.25 Å and 1 Cr at 1.94 to 2.02 Å", "O5 and O6": "1 Cr at 1.80 to 1.82 Å, 4 Li at 1.99 to 2.17 Å and 1 Fe at 2.07 to 2.11 Å"}, "shortest_distances_of_other_pairs_Å": {"Li–Cr": 2.77, "Li–Li": 2.8, "Li–Fe": 2.8, "Fe–Cr": 2.86}, "lowest_mixture_of_other_formulas": [{"formula": "Li3CrO4", "space_group": "Pmn2_1", "share_of_atoms": 0.667, "formation_energy_eV_per_atom": -2.174, "structure_is_from": "the Materials Project"}, {"formula": "LiFeO2", "space_group": "I4_1/amd", "share_of_atoms": 0.333, "formation_energy_eV_per_atom": -1.949, "structure_is_from": "the Materials Project"}], "energy_above_that_mixture_meV_per_atom": 50}, "structure": {"cell": {"a": 4.913, "b": 4.956, "c": 5.013, "alpha": 71.01, "beta": 79.56, "gamma": 61.85}, "sites": [["Li", "1a", 0, 0, 0], ["Li", "1a", 0.002, 0.5042, 0.5076], ["Li", "1a", 0.3189, 0.337, 0.0123], ["Li", "1a", 0.6732, 0.66, 0.0052], ["Fe", "1a", 0.3323, 0.8358, 0.5053], ["Cr", "1a", 0.6726, 0.1802, 0.5076], ["O", "1a", 0.0068, 0.776, 0.7315], ["O", "1a", 0.3565, 0.5739, 0.2873], ["O", "1a", 0.3582, 0.0614, 0.7299], ["O", "1a", 0.637, 0.929, 0.2852], ["O", "1a", 0.6576, 0.3947, 0.7433], ["O", "1a", 0.9808, 0.2323, 0.2659]], "relaxed_in": "r²SCAN+U (U = 2.5 eV on Fe and 1 eV on Cr)", "before_relaxation": {"source": "a calculated one from the Open Quantum Materials Database", "space_group": "C2", "cell": {"a": 4.959, "b": 8.596, "c": 4.98, "beta": 109.47}, "sites": [["Li", "2a", 0, 0, 0], ["Li", "2a", 0, 0.322, 0], ["Li", "2a", 0, 0.6699, 0], ["Li", "2b", 0, 0.1632, 0.5], ["Fe", "2b", 0, 0.8303, 0.5], ["Cr", "2b", 0, 0.4965, 0.5], ["O", "4c", 0.2257, 0.6691, 0.7322], ["O", "4c", 0.2377, 0.8359, 0.2732], ["O", "4c", 0.2445, 0.984, 0.7307]]}}, "notes_on_the_results": {"notes": ["The crystal's relaxation began in space group C2 with 12 atoms in the primitive cell, and didn't keep that symmetry.", "Through their 6 O, Li1, Li3 and Li4 each share edges with 8 Li, 2 Fe and 2 Cr, and corners with 2 Li (Li–O–Li 170 to 172°), 2 Fe and 2 Cr. Through its 6 O, Li2 shares edges with 6 Li, 3 Fe and 3 Cr, and corners with 6 Li (Li–O–Li 170 to 172°). Through its 6 O, Fe shares edges with 9 Li and 3 Cr, and corners with 6 Li. Through its 6 O, Cr shares edges with 9 Li and 3 Fe, and corners with 6 Li.", "Occupations of the d shells' natural orbitals, out of 1 for each spin, with U = 1 eV on Cr and 2.5 eV on Fe: Fe, majority 1.00 × 3, 0.99, 0.71 and minority 0.38, 0.30, 0.16, 0.15, 0.14; Cr, majority 0.98, 0.96, 0.43, 0.36, 0.35 and minority 0.34, 0.32, 0.23, 0.15 × 2.", "The electrons with a U may settle in several states, and this is the lowest that a search found in this cell. The orbitals with a U have less symmetry than the starting structure, and the atoms were free to follow."]}, "run_times": {"relaxation_and_ground_state": ["The learned potential PET-OMat, first guess at the structure, which DFT may not use (12 atoms): 15 s on 4 vCPUs (AMD EPYC).", "r²SCAN+U single point, 11 runs (12 atoms): from 19 s (210 k-points, light settings) to 46 s (100 k-points, spin-polarised) on 4 vCPUs (Intel Xeon), summing to 6.2 min.", "r²SCAN+U single point, 28 runs (spin-polarised): from 8 s (12 atoms, 240 k-points, light settings) to 85 s (48 atoms, 60 k-points, light settings) on 16 vCPUs, summing to 12 min.", "r²SCAN+U search for the lowest filling of the orbitals, 4 runs (spin-polarised, light settings): from 23 s (24 atoms, 12 k-points) to 3.6 min (12 atoms, 3×3×3 k-mesh) on 4 vCPUs (Intel Xeon), summing to 6.6 min.", "r²SCAN+U relaxation, 11 runs (spin-polarised): from 21 s (12 atoms, 8×8×8 k-mesh, 2 steps) to 3.5 min (12 atoms, 210 k-points, 22 steps) on 16 vCPUs, summing to 12 min.", "r²SCAN+U single point with band energies, 2 runs (24 atoms, 256 k-points, spin-polarised): 84 s (bands at 23 k-points) and 2.4 min (bands at 292 k-points) on 16 vCPUs (Intel Xeon).", "Together these used 8.4 vCPU-hours."]}}